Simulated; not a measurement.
{"material": "Fddd TiSi₂(001) on Pmmn CuTe(001)", "family": "joints between two conductors", "design": {"substrate": "CuTe", "film": "TiSi2", "fit": 1}, "method": "One abrupt interface between two stoichiometric slabs in vacuum, at 0 K, with the film strained to the substrate. Indices are on the axes of each space group's standard setting. Each crystal was relaxed beforehand in r²SCAN+rVV10 in VASP. The learned potential PET-MAD ranked its faces and endings, and with D3 chose the arrangement, and but for magnetic metals and some other magnets set the film's thinning and inner displacements and each slab's far face, which DFT holds as they are. r²SCAN+rVV10 in our DFT code (PAW, 480 eV, dipole correction) relaxed up to 6 Å on each side of the interface, and the same atoms of each slab alone, for up to three pairs of endings. The values are those of the pair with the highest work of separation less the cost of its two cuts, which is the potential's less what the bare slabs gain in DFT.", "check_against_measurements": {"summary": "The works were compared with published values for 30 pairs. The 6 pairs of solid elements, whose values rest on estimated surface energies, were 0.27 J/m² off (root mean square), but the 24 of a metal on a carbide, nitride or boride, mostly measured as liquid drops and then raised by 28% (the median by which the solid metals' calculated surface energies exceed their liquids' measured surface tensions), were 1.3 J/m² too high on average, and their differences hardly beat predicting none (1.15 against 1.26 J/m²). The work functions of 41 faces, nearly all of elements, were 0.31 eV off, and 0.11 eV too low on average. Works between other compounds, and the distance, are unchecked. About a fifth of the library was added after this comparison: most of its magnets, ordered alloys and semimetals, every crystal of over 24 atoms, and those with Pr, Nd or a noble gas.", "properties": {"work of separation": {"bar": "missed, with an error in a change of 1.18 J/m², against a bar of 0.45 and 1.44 for predicting no change", "least_change_taken_as_resolved": "1.45 J/m²"}, "contact potential": {"bar": "missed, with an error in a change of 0.41 eV, against a bar of 0.30 and 0.82 for predicting no change", "least_change_taken_as_resolved": "0.45 eV"}}}, "warnings": ["Nothing tests how far the two crystals would react in time, or whether this interface could be grown. Other faces, endings or oxygen contents can give very different values."], "substrate": {"formula": "CuTe", "space_group": "Pmmn", "lattice_lengths_A": [3.195, 3.984, 7.101], "face": "(001)", "cells_in_the_ending": 1, "outer_planes_before_relaxing": "Te, Cu at 1.7 Å, Cu at 2.2 Å", "on_the_relaxed_bare_face": "each element's outermost atom lies at a depth of 0.0 Å for Te and 1.7 Å for Cu", "bare_work_function_eV": 4.71}, "film": {"formula": "TiSi2", "space_group": "Fddd", "lattice_lengths_A": [4.777, 8.226, 8.508], "face": "(001)", "cells_in_the_ending": 1, "outer_planes_before_relaxing": "TiSi₂, TiSi₂ at 2.1 Å", "on_the_relaxed_bare_face": "each element's outermost atom lies at a depth of 0.0 Å for Ti and 0.0 Å for Si", "note": "The lattice lengths are the unstrained crystal's, and the bare levels the strained film's.", "bare_work_function_eV": 3.79}, "fit": "4 cells of TiSi₂(001) on 6 of CuTe(001), with [010] along [010], in 76.4 Å² and 120 atoms; the film is strained by +0.3% and −3.1% in the plane and +0.6% along its normal", "values": {"work_of_separation_J_per_m2": 0.95, "shortest_distance_across_A": 2.8, "contact_potential_eV": -0.93}, "standard_errors": {}, "definitions": {"work_of_separation_J_per_m2": "The energy to part the interface into two relaxed slabs, with the film still strained.", "shortest_distance_across_A": "The shortest distance between an atom of the substrate and one of the film.", "contact_potential_eV": "The film's work function less the substrate's, on the bare faces that join."}, "search": ["the learned potential PET-MAD, with D3's dispersion, relaxed 32 placings, and has a work of separation of 1.13 J/m² for this one", "CuTe ends, before relaxing and in one cell of its face, in Te, Cu at 1.7 Å, Cu at 2.2 Å", "TiSi₂ ends, before relaxing and in one cell of its face, in TiSi₂, TiSi₂ at 2.1 Å"], "other_endings": [], "bonding": "shortest distance across 2.80 Å (Ti–Te, the film's atom first); contacts within 1.17 times their covalent radii and 0.7 Å of both atoms' shortest: Ti–Te 7.9 per nm² at 2.80–3.29 Å", "structure": {"cell_A": [[0.0, 7.969, 0.0], [-9.585, 0.0, 0.0], [0.0, 0.0, 38.4]], "symbols": "Te Cu Cu Te Te Cu Cu Te Te Cu Cu Te Te Cu Cu Te Te Cu Cu Te Te Cu Cu Te Te Cu Cu Te Te Cu Cu Te Te Cu Cu Te Te Cu Cu Te Te Cu Cu Te Te Cu Cu Te Ti Si Si Ti Si Si Ti Si Si Ti Si Si Ti Si Si Ti Si Si Ti Si Si Ti Si Si Ti Si Si Ti Si Si Ti Si Si Ti Si Si Ti Si Si Ti Si Si Ti Si Si Ti Si Si Ti Si Si Ti Si Si Ti Si Si Ti Si Si Ti Si Si Ti Si Si Ti Si Si Ti Si Si", "substrate_atoms": 48, "positions_from_the_learned_potential_A": [[-4.79, 7.96, 7.16], [-4.79, 1.98, 8.82], [-6.38, 7.96, 9.34], [-6.39, 1.98, 10.99], [-4.81, 0.01, 14.06], [-4.82, 2.0, 15.67], [-6.38, 7.96, 16.23], [-6.4, 2.01, 17.86], [-4.79, 3.97, 7.16], [-4.79, 5.96, 8.82], [-6.38, 3.98, 9.34], [-6.39, 5.97, 10.99], [-4.81, 3.99, 14.05], [-4.82, 5.98, 15.68], [-6.38, 4.0, 16.2], [-6.52, 5.96, 17.94], [-1.6, 7.96, 7.16], [-1.6, 1.98, 8.82], [-3.19, 7.96, 9.34], [-3.2, 1.98, 10.99], [-1.62, 0.02, 14.04], [-1.66, 2.01, 15.68], [-3.25, 0.02, 16.21], [-3.11, 2.02, 17.91], [-1.6, 3.97, 7.16], [-1.6, 5.96, 8.82], [-3.19, 3.98, 9.34], [-3.2, 5.97, 10.99], [-1.6, 3.99, 14.04], [-1.66, 5.99, 15.63], [-3.24, 3.99, 16.19], [-3.23, 5.99, 17.86], [-7.99, 7.96, 7.16], [-7.99, 1.98, 8.82], [-9.58, 7.96, 9.34], [-0.0, 1.98, 10.99], [-7.99, 7.97, 14.04], [-7.96, 2.0, 15.64], [-0.01, 0.0, 16.15], [-0.02, 1.98, 17.84], [-7.99, 3.97, 7.16], [-7.99, 5.96, 8.82], [-9.58, 3.98, 9.34], [-0.0, 5.97, 10.99], [-8.02, 4.0, 14.04], [-7.95, 5.98, 15.68], [-0.02, 3.99, 16.18], [-0.03, 6.0, 17.83], [-2.46, 4.05, 31.24], [-9.57, 2.77, 31.2], [-0.15, 5.32, 31.2], [-1.26, 2.06, 29.1], [-8.44, 3.36, 29.09], [-1.28, 4.74, 29.09], [-0.07, 4.05, 26.97], [-0.06, 6.74, 26.97], [-0.08, 1.36, 26.97], [-1.26, 6.04, 24.86], [-1.26, 3.35, 24.85], [-8.45, 4.76, 24.85], [-2.46, 4.05, 22.75], [-0.09, 2.75, 22.7], [-0.04, 5.35, 22.7], [-8.44, 6.04, 20.43], [-8.52, 3.34, 20.64], [-1.19, 4.74, 20.64], [-7.25, 4.05, 31.24], [-4.78, 2.77, 31.2], [-4.94, 5.32, 31.2], [-6.06, 2.06, 29.1], [-3.64, 3.36, 29.09], [-6.07, 4.74, 29.09], [-4.86, 4.05, 26.97], [-4.85, 6.74, 26.97], [-4.87, 1.36, 26.97], [-6.06, 6.05, 24.86], [-6.06, 3.36, 24.86], [-3.65, 4.74, 24.86], [-7.26, 4.05, 22.74], [-4.88, 2.74, 22.76], [-4.83, 5.36, 22.76], [-3.64, 6.03, 20.58], [-3.77, 3.34, 20.68], [-5.94, 4.76, 20.67], [-4.86, 0.07, 31.24], [-2.38, 6.76, 31.2], [-2.54, 1.34, 31.2], [-3.66, 6.04, 29.1], [-1.25, 7.34, 29.09], [-3.68, 0.75, 29.09], [-2.46, 0.06, 26.97], [-2.45, 2.76, 26.97], [-2.47, 5.34, 26.97], [-3.65, 2.05, 24.86], [-3.65, 7.33, 24.87], [-1.26, 0.77, 24.85], [-4.86, 0.07, 22.8], [-2.47, 6.73, 22.74], [-2.44, 1.37, 22.7], [-1.28, 2.06, 20.43], [-1.37, 7.34, 20.66], [-3.65, 0.73, 20.67], [-0.07, 0.07, 31.24], [-7.18, 6.76, 31.2], [-7.33, 1.34, 31.2], [-8.45, 6.04, 29.1], [-6.04, 7.34, 29.09], [-8.47, 0.75, 29.09], [-7.25, 0.06, 26.97], [-7.24, 2.76, 26.97], [-7.26, 5.34, 26.97], [-8.46, 2.06, 24.86], [-8.46, 7.33, 24.85], [-6.07, 0.77, 24.88], [-0.07, 0.07, 22.73], [-7.28, 6.72, 22.71], [-7.25, 1.36, 22.75], [-6.07, 2.07, 20.59], [-6.07, 7.37, 20.68], [-8.34, 0.74, 20.66]], "relaxed_positions_A": [[-4.79, 7.96, 7.16], [-4.79, 1.98, 8.82], [-6.38, 7.96, 9.34], [-6.39, 1.98, 10.99], [-4.81, 0.01, 14.05], [-4.78, 2.01, 15.65], [-6.38, 8.01, 16.2], [-6.44, 2.03, 17.89], [-4.79, 3.97, 7.16], [-4.79, 5.96, 8.82], [-6.38, 3.98, 9.34], [-6.39, 5.97, 10.99], [-4.81, 4.0, 14.04], [-4.86, 5.99, 15.65], [-6.39, 3.99, 16.19], [-6.47, 6.0, 17.89], [-1.6, 7.96, 7.16], [-1.6, 1.98, 8.82], [-3.19, 7.96, 9.34], [-3.2, 1.98, 10.99], [-1.62, 0.02, 14.03], [-1.69, 2.0, 15.67], [-3.24, -0.01, 16.2], [-3.14, 2.01, 17.89], [-1.6, 3.97, 7.16], [-1.6, 5.96, 8.82], [-3.19, 3.98, 9.34], [-3.2, 5.97, 10.99], [-1.61, 3.98, 14.03], [-1.64, 5.99, 15.58], [-3.24, 4.01, 16.19], [-3.18, 5.98, 17.89], [-7.99, 7.96, 7.16], [-7.99, 1.98, 8.82], [-9.58, 7.96, 9.34], [-0.0, 1.98, 10.99], [-8.0, 7.97, 14.02], [-7.98, 2.01, 15.58], [-0.01, 0.01, 16.15], [-0.04, 2.0, 17.84], [-7.99, 3.97, 7.16], [-7.99, 5.96, 8.82], [-9.58, 3.98, 9.34], [-0.0, 5.97, 10.99], [-8.01, 4.01, 14.03], [-7.91, 5.99, 15.66], [-0.01, 4.0, 16.17], [0.0, 6.0, 17.83], [-2.46, 4.04, 31.4], [-9.57, 2.76, 31.35], [-0.14, 5.31, 31.35], [-1.26, 2.05, 29.25], [-8.43, 3.35, 29.24], [-1.28, 4.73, 29.24], [-0.06, 4.04, 27.12], [-0.05, 6.73, 27.12], [-0.07, 1.35, 27.12], [-1.25, 6.03, 24.99], [-1.27, 3.34, 24.99], [-8.44, 4.73, 24.99], [-2.46, 4.04, 22.86], [-0.09, 2.73, 22.83], [-0.04, 5.35, 22.83], [-8.43, 6.02, 20.53], [-8.52, 3.3, 20.76], [-1.18, 4.76, 20.77], [-7.25, 4.04, 31.4], [-4.78, 2.76, 31.35], [-4.94, 5.31, 31.35], [-6.05, 2.05, 29.25], [-3.64, 3.35, 29.24], [-6.07, 4.73, 29.24], [-4.86, 4.04, 27.12], [-4.85, 6.73, 27.12], [-4.87, 1.35, 27.12], [-6.06, 6.03, 25.0], [-6.06, 3.35, 25.01], [-3.65, 4.73, 25.01], [-7.25, 4.03, 22.86], [-4.88, 2.72, 22.88], [-4.83, 5.35, 22.88], [-3.63, 6.01, 20.66], [-3.77, 3.29, 20.78], [-5.94, 4.77, 20.78], [-4.86, 0.06, 31.4], [-2.38, 6.75, 31.35], [-2.54, 1.33, 31.35], [-3.66, 6.03, 29.25], [-1.25, 7.33, 29.24], [-3.67, 0.74, 29.24], [-2.46, 0.05, 27.12], [-2.45, 2.75, 27.12], [-2.47, 5.33, 27.12], [-3.65, 2.04, 25.0], [-3.65, 7.32, 25.02], [-1.26, 0.75, 25.0], [-4.86, 0.05, 22.92], [-2.46, 6.72, 22.87], [-2.45, 1.36, 22.82], [-1.28, 2.04, 20.52], [-1.35, 7.32, 20.77], [-3.69, 0.74, 20.76], [-0.06, 0.06, 31.4], [-7.17, 6.75, 31.35], [-7.33, 1.33, 31.35], [-8.45, 6.03, 29.25], [-6.04, 7.33, 29.24], [-8.47, 0.74, 29.24], [-7.25, 0.05, 27.12], [-7.24, 2.75, 27.12], [-7.26, 5.33, 27.12], [-8.46, 2.05, 24.99], [-8.45, 7.32, 25.0], [-6.06, 0.75, 25.02], [-0.06, 0.05, 22.87], [-7.26, 6.71, 22.82], [-7.25, 1.36, 22.87], [-6.08, 2.05, 20.67], [-6.02, 7.32, 20.76], [-8.35, 0.74, 20.77]], "largest_force_eV_per_A": 0.034}, "run_times": ["structure search with the learned potential PET-MAD and D3 (120 atoms): 163 s on 16 vCPUs (AMD EPYC).", "r²SCAN+rVV10 relaxation of a slab in our DFT code, 3 runs (48 to 120 atoms): 38 to 235 s each on 16 vCPUs (AMD EPYC).", "r²SCAN+rVV10 single point of a slab in our DFT code, 3 runs (48 to 120 atoms): 27 to 235 s each on 16 vCPUs (AMD EPYC, Intel Xeon)."]}